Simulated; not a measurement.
{"formula": "Na2ZnSi2O6", "space_group": "Fdd2", "property": "effective masses", "method": {"name": "r²SCAN without spin–orbit coupling or phonons, as the bare bands' conductivity masses, averaged over each edge's carriers at 300 K", "program": "The DFT code and BoltzTraP2 26.3.1", "known_error": "We have no test on bands as narrow as its holes', whose masses depend strongly on the functional, and whose real carriers often hop as small polarons, while in our tests the electrons' masses of 12 semiconductors were 8% off HSE06's."}, "notes": ["A carrier's mass is the harmonic mean over directions.", "The distance to the next band is the least at one k-point, among the states within 0.1 eV of the edge.", "Coordinates of k are in the reciprocal axes of the conventional cell.", "The remaining notes are on the crystal's structure and ground state.", "The gap in r²SCAN is typically 20 to 30% too narrow, by our tests."], "values": {"electron_mass_mₑ": 0.48, "electron_masses_by_direction_mₑ": {"along c": 0.47, "along b": 0.49, "along a": 0.49}, "electron_density_of_states_mass_mₑ": 0.48, "effective_density_of_conduction_states_at_300_K_per_cm3": 8.3e+18, "conduction_bottom_at": "Γ", "distance_to_the_next_conduction_band_eV": 1.34, "hole_mass_mₑ": 10, "hole_masses_by_direction_mₑ": {"along a": 7.9, "along b": 12, "along c": 13}, "hole_density_of_states_mass_mₑ": 14, "effective_density_of_valence_states_at_300_K_per_cm3": 1.3e+21, "valence_top_at": "near k = (0.88, 0, 0)", "distance_to_the_next_valence_band_eV": 0.0}, "structure": {"cell": {"a": 7.11, "b": 21.394, "c": 7.393}, "sites": [["Na", "16b", 0.0178, 0.1726, 0], ["Zn", "8a", 0, 0, 0.0242], ["Si", "16b", 0.0357, 0.1668, 0.548], ["O", "16b", 0.0275, 0.2677, 0.1326], ["O", "16b", 0.0473, 0.4216, 0.6524], ["O", "16b", 0.0963, 0.1184, 0.7143]], "relaxed_in": "r²SCAN", "starting_structure": "a measured one from the Crystallography Open Database"}, "ground_state": {"method": "r²SCAN", "program": "dft", "energy_above_hull_meV_per_atom": 0, "magnetic_order": "none"}, "run_times": {"this_property": ["r²SCAN single point with band energies, 5 runs (22 atoms, 48 k-points): from 11 s (bands at 40 k-points) to 41 s (bands at 320 k-points) on 16 vCPUs (AMD EPYC), summing to 2.2 min.", "r²SCAN single point with band energies, 2 runs (22 atoms, 48 k-points): 16 s (bands at 1 k-point) and 18 s (bands at 4 k-points) on 4 vCPUs (AMD EPYC).", "BoltzTraP2, band interpolation and Boltzmann transport (22 atoms, 7 bands, 366 irreducible k-points): 9 s on 4 vCPUs (AMD EPYC).", "Together these used 39 vCPU-minutes."]}}